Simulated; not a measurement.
{"formula": "Ta3V8Au", "space_group": "P3m1", "property": "relaxed structure and formation energy", "method": {"name": "r²SCAN", "program": "our DFT code", "known_error": "On magnetic metals in our tests, it missed measured formation enthalpies by 0.08 eV per atom and volumes by 2% on average. Its competing phases and elements may have used any of our builds. Put on one zero, their energies agreed within 0.13 meV per atom in nine of ten, but about one magnetic run in fifty ended in another state."}, "notes": ["A learned potential took the relaxation's first steps, and DFT finished it. No distortion of lower symmetry was looked for, except any that an order of spins or orbitals brings, so the crystal may be unstable against one.", "The values with spin–orbit coupling rest on a further run, with no atom moved and the spins started along c. All the others leave it out. In our tests on six compounds, our DFT code and VASP differed by 0.01 eV per atom on average in the coupling's effect on the formation energy.", "The hull is built from a list of measured and predicted phases of these elements, in the same method. Most of those were relaxed by a learned potential and then loosely by DFT, which in a few left the potential's cell as it was.", "In our tests the cohesive energies of 22 transition metals missed by 0.4 eV per atom on average, and a compound carries its elements' errors in proportion.", "The states at the Fermi level are averaged over about 0.1 eV.", "A label such as Ta1 counts that element's sites, in the structure's order.", "The formation energy is relative to bcc Ta, bcc V and fcc Au.", "Our list of phases has no other structure of this formula, so none was compared.", "r²SCAN can give a metal moments that are too large, or that the real one lacks, and can choose the wrong order."], "caution": "Some of these results are doubtful; see the notes after them.", "structure": {"cell": {"a": 5.025, "c": 8.132}, "sites": [["Ta", "1a", 0, 0, 0], ["Ta", "1a", 0, 0, 0.3728], ["Ta", "1b", "1/3", "2/3", 0.495], ["V", "1c", "2/3", "1/3", 0.4385], ["V", "1c", "2/3", "1/3", 0.9372], ["V", "3d", 0.4999, 0.5001, 0.1838], ["V", "3d", 0.8373, 0.1627, 0.6842], ["Au", "1b", "1/3", "2/3", 0.874]], "relaxed_in": "r²SCAN", "before_relaxation": {"source": "a calculated one from the Alexandria database", "space_group": "P3m1", "cell": {"a": 5.052, "c": 8.161}, "sites": [["Ta", "1a", 0, 0, 0], ["Ta", "1a", 0, 0, 0.3731], ["Ta", "1b", "1/3", "2/3", 0.4955], ["V", "1c", "2/3", "1/3", 0.4388], ["V", "1c", "2/3", "1/3", 0.9382], ["V", "3d", 0.4995, 0.5005, 0.184], ["V", "3d", 0.8375, 0.1625, 0.6855], ["Au", "1b", "1/3", "2/3", 0.8736]]}}, "values": {"formation_energy_eV_per_atom": -0.052, "energy_above_hull_meV_per_atom": 82, "cohesive_energy_eV_per_atom": 5.44, "band_gap_eV": 0.0, "states_at_fermi_level_per_eV_per_atom": 0.9, "unenhanced_sommerfeld_coefficient_mJ_per_K2_per_mol_of_atoms": 2.11, "density_g_per_cm3": 10.71, "volume_Å3_per_atom": 14.82, "magnetic_order": "antiferromagnetic", "kind_of_order_is_decided_in_this_method": false, "net_moment_μB_per_formula_unit": 0.0, "formation_energy_with_spin_orbit_eV_per_atom": -0.064, "band_gap_with_spin_orbit_eV": 0.0, "states_at_fermi_level_with_spin_orbit_per_eV_per_atom": 0.9, "dimensions_of_bonding": 3, "is_polar": true, "nearest_neighbours_Å": {"V–V": 2.45, "Ta–V": 2.9, "V–Au": 2.91}, "neighbours": {"Ta1": "12 V (6 at 2.92, 3 at 2.93 and 3 at 2.95 Å), 1 Ta at 3.03 Å and 3 Au at 3.08 Å", "Ta2": "12 V (3 at 2.90 and 9 at 2.95 Å) and 4 Ta (1 at 3.03 and 3 at 3.07 Å)", "Ta3": "12 V (3 at 2.92, 3 at 2.94 and 6 at 2.95 Å), 3 Ta at 3.07 Å and 1 Au at 3.08 Å", "V1": "6 V (3 at 2.49 and 3 at 2.53 Å) and 6 Ta (3 at 2.94 and 3 at 2.95 Å) [icosahedron]", "V2": "6 V (3 at 2.48 and 3 at 2.54 Å), 3 Ta at 2.95 Å and 3 Au at 2.95 Å [icosahedron]", "V3": "6 V (1 at 2.48, 4 at 2.51 and 1 at 2.53 Å), 1 Au at 2.91 Å and 5 Ta (3 at 2.92 and 2 at 2.95 Å) [icosahedron]", "V4": "6 V at 2.45 to 2.57 Å, 4 Ta (1 at 2.90, 1 at 2.93 and 2 at 2.95 Å) and 2 Au at 2.95 Å [icosahedron]", "Au": "12 V (3 at 2.91 and 9 at 2.95 Å) and 4 Ta at 3.08 Å"}, "lowest_mixture_of_other_formulas": [{"formula": "TaV2", "space_group": "P6_3/mmc", "share_of_atoms": 0.75, "formation_energy_eV_per_atom": -0.136, "structure_is_by_analogy": true}, {"formula": "V3Au", "space_group": "Pm-3n", "share_of_atoms": 0.2, "formation_energy_eV_per_atom": -0.121, "structure_is_from": "the Materials Project"}, {"formula": "VAu2", "space_group": "Immm", "share_of_atoms": 0.05, "formation_energy_eV_per_atom": -0.168, "structure_is_from": "the Materials Project"}], "energy_above_that_mixture_meV_per_atom": 82}, "notes_on_the_results": {"notes": ["The TaV₂ in the mixture lies 15 meV per atom below a measured form, which is in space group Fd-3m (COD 1527465).", "The magnetic order is undecided, since the lowest states are too close to rank with confidence."]}, "run_times": {"relaxation_and_ground_state": ["The learned potential PET-OMat, first guess at the structure, which DFT may not use (12 atoms): 10 s on 4 vCPUs (AMD EPYC).", "Our DFT code, r²SCAN single point, 12 runs (12 atoms): from 13 s (240 k-points, light settings) to 41 s (240 k-points, spin-polarised, light settings) on 4 vCPUs, summing to 6.4 min.", "Our DFT code, r²SCAN single point, 9 runs (spin-polarised): from 23 s (12 atoms, 240 k-points, light settings) to 1.7 min (24 atoms, 300 k-points) on 16 vCPUs, summing to 7.4 min.", "Our DFT code, r²SCAN relaxation, 2 runs (12 atoms, 288 k-points, 5 steps): 13 s and 28 s (spin-polarised) on 16 vCPUs (AMD EPYC).", "Our DFT code, r²SCAN single point with band energies (24 atoms, 300 k-points, bands at 95 k-points, spin-polarised): 86 s on 16 vCPUs (AMD EPYC).", "Our DFT code, r²SCAN single point with density of states (24 atoms, 72 k-points, 576-point k-mesh for the density of states, spin-polarised): 41 s on 16 vCPUs (AMD EPYC).", "Our DFT code, r²SCAN+SOC single point with density of states (24 atoms, 72 k-points, 576-point k-mesh for the density of states): 2.0 min on 16 vCPUs (AMD EPYC).", "Together these used 3.7 vCPU-hours."]}}